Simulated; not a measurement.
{"formula": "Sr2SnS3", "space_group": "C2/c", "property": "relaxed structure and formation energy", "method": {"name": "r²SCAN+rVV10", "program": "dft"}, "notes": ["A learned potential took the relaxation's first steps, and DFT finished it. No distortion of lower symmetry was looked for, except any that an order of spins or orbitals brings, so the crystal may be unstable against one.", "The values with spin–orbit coupling rest on a further run, with no atom moved. All the others leave it out.", "The hull is built from a list of measured and predicted phases of these elements, in the same method. Most of those were relaxed by a learned potential and then loosely by DFT, which in a few left the potential's cell as it was.", "A label such as S1 counts that element's sites, in the structure's order.", "The formation energy is relative to fcc Sr (ferromagnetic in r²SCAN+rVV10, unlike the real metal; the moments lower that metal by about 8 meV per Sr atom), grey Sn and orthorhombic S₈.", "Our list of phases has no other structure of this formula, so none was compared.", "The gap in r²SCAN+rVV10 is typically 20 to 30% too narrow, by our tests."], "structure": {"cell": {"a": 13.337, "b": 5.998, "c": 8.417, "beta": 108.39}, "sites": [["Sr", "8f", 0.1659, -0.0001, 0.083], ["Sn", "4e", 0, 0.4942, 0.25], ["S", "4e", 0, 0.06, 0.25], ["S", "8f", 0.1665, 0.4995, 0.0833]], "relaxed_in": "r²SCAN+rVV10", "before_relaxation": {"source": "a calculated one from the Alexandria database", "space_group": "C2/c", "cell": {"a": 13.46, "b": 6.035, "c": 8.5, "beta": 108.4}, "sites": [["Sr", "8f", 0.166, 0.0002, 0.083], ["Sn", "4e", 0, 0.4882, 0.25], ["S", "4e", 0, 0.045, 0.25], ["S", "8f", 0.1663, 0.4999, 0.0832]]}}, "values": {"formation_energy_eV_per_atom": -1.795, "energy_above_hull_meV_per_atom": 43, "cohesive_energy_eV_per_atom": 4.56, "band_gap_eV": 2.19, "gap_is_direct": false, "least_direct_gap_eV": 2.24, "density_g_per_cm3": 4.06, "volume_Å3_per_atom": 26.62, "magnetic_order": "none", "formation_energy_with_spin_orbit_eV_per_atom": -1.791, "band_gap_with_spin_orbit_eV": 2.17, "least_direct_gap_with_spin_orbit_eV": 2.21, "dimensions_of_bonding": 3, "is_polar": false, "nearest_neighbours_Å": {"Sn–S": 2.6, "Sr–S": 2.99}, "neighbours": {"Sr": "6 S (4 at 2.99 and 2 at 3.00 Å) [SrS₆ octahedron, angles 83 to 97°]", "Sn": "5 S (1 at 2.60 and 4 at 2.98 Å) [SnS₅ square pyramid; 1 more S at 3.39 Å]", "S1": "1 Sn at 2.60 Å and 4 Sr at 2.99 Å", "S2": "2 Sn at 2.98 Å and 4 Sr (2 at 2.99 and 2 at 3.00 Å)"}, "lowest_mixture_of_other_formulas": [{"formula": "SrSnS2", "space_group": "P2_1/c", "share_of_atoms": 0.667, "formation_energy_eV_per_atom": -1.512, "structure_is_by_analogy": true}, {"formula": "SrS", "space_group": "Fm-3m", "share_of_atoms": 0.333, "formation_energy_eV_per_atom": -2.489, "structure_is_from": "the Materials Project"}], "energy_above_that_mixture_meV_per_atom": 43}, "notes_on_the_results": {"notes": ["Through its 6 S, Sr shares edges with 7 Sr and 3 Sn, and corners with 4 Sr (Sr–S–Sr 166 to 180°) and 4 Sn. Through its 5 S, Sn shares edges with 6 Sr and 2 Sn, and corners with 8 Sr.", "The relaxed crystal is itself among the listed phases, one from Alexandria.", "No moments survive from a start with parallel spins.", "The band gap is indirect, from the zone-boundary point k = (0.5, 0.5, −0.5) to the zone-boundary point k = (1, 0, 0). The least direct gap lies at the zone-boundary point k = (0.5, 0.5, 0). Here k is in the reciprocal axes of the conventional cell."], "on_the_method": {"known_error": "On compounds with a large volume per atom in our tests, it missed measured formation enthalpies by 0.06 eV per atom and volumes by 1.7% on average. Its competing phases and elements may have used any of our builds. Put on one zero, their energies agreed within 0.13 meV per atom in nine of ten, but about one magnetic run in fifty ended in another state."}}, "run_times": {"relaxation_and_ground_state": ["The learned potential PET-MAD, first guess at the structure, which DFT may not use (12 atoms): 10 s on 4 vCPUs (AMD EPYC).", "r²SCAN+rVV10 single point, 2 runs (12 atoms, 30 k-points): 12 s and 24 s (spin-polarised) on 4 vCPUs (Intel Xeon).", "r²SCAN+rVV10 single point (12 atoms, 135 k-points): 9 s on 16 vCPUs (Intel Xeon).", "r²SCAN+rVV10 relaxation (12 atoms, 30 k-points, 7 steps): 10 s on 16 vCPUs (Intel Xeon).", "r²SCAN+rVV10 single point with band energies, 2 runs (12 atoms, 36 k-points): 9 s (bands at 35 k-points) and 16 s (bands at 79 k-points) on 16 vCPUs (Intel Xeon).", "r²SCAN+rVV10+SOC single point with band energies (12 atoms, 30 k-points, bands at 11 k-points): 13 s on 16 vCPUs (Intel Xeon).", "Together these used 18 vCPU-minutes."]}}